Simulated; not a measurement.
{"formula": "Bi2O2(TeO3)", "space_group": "Aem2", "property": "large polarons", "method": {"name": "r²SCAN+rVV10, by Fröhlich's model and Feynman's solution of it, from the band masses, the Born charges and the vibrations at Γ, with the response to a field in r²SCAN", "program": "dft", "known_error": "In our tests on six simple semiconductors and halides, the electrons' coupling lay within 20% of the value that follows from measurements in five (listed by Devreese, arXiv:cond-mat/0004497) and was half of it in CuCl (whose measured phonon we took from memory), and holes, edges of d or f bands and compounds of Pb, Bi or Po weren't tested."}, "notes": ["Spin–orbit coupling is left out. Where the edge is made of the p, d or f levels of Bi or Te, it can change a mass severalfold, and the other values change with the mass.", "Masses are in electron masses, at the polar phonons' energy from each band edge, and α is the Fröhlich coupling. The model leaves out short-range forces, which can trap a carrier whatever its α.", "Here k is in the reciprocal vectors of the cell that is given.", "The remaining notes are on the crystal's structure and ground state.", "Without spin–orbit coupling, a wide gap in r²SCAN+rVV10 of an oxide of Bi is typically within about 10% of the measured edge of absorption."], "caution": "Some of these results are doubtful; see the notes after them.", "values": {"electron_frohlich_coupling": 3.01, "electron_polaron_binding_meV": 119, "electron_polaron_mass_m_e": 1.6, "hole_frohlich_coupling": 4.21, "hole_polaron_binding_meV": 171, "hole_polaron_mass_m_e": 4.8, "mean_longitudinal_polar_phonon_meV": 38}, "structure": {"cell": {"a": 11.541, "b": 16.442, "c": 5.497}, "sites": [["Bi", "4c", 0.1208, 0.25, 0], ["Bi", "4c", 0.3763, 0.25, 0.4821], ["Bi", "8d", 0.1088, 0.085, 0.4682], ["Te", "8d", 0.3685, 0.0797, 0.9602], ["O", "4a", 0, 0, 0.2671], ["O", "4c", 0.2095, 0.25, 0.3492], ["O", "8d", 0.0186, 0.1606, 0.1884], ["O", "8d", 0.2349, 0.0454, 0.1214], ["O", "8d", 0.2965, 0.1593, 0.7682], ["O", "8d", 0.4336, 0.1449, 0.2061]], "relaxed_in": "r²SCAN+rVV10", "starting_structure": "a measured one from the Crystallography Open Database"}, "ground_state": {"method": "r²SCAN+rVV10", "program": "dft", "energy_above_hull_meV_per_atom": 0, "magnetic_order": "none"}, "notes_on_the_results": {"notes": ["ε∞ is 5.16 and ε₀ is 31.3, and 1/ε∞ − 1/ε₀, as a mean over directions, is 0.159. The longitudinal polar modes that screen most lie between 11 and 90 meV. One mean stands for them only roughly.", "Electrons, at the zone-boundary point k = (0.5, 1, 0): the conductivity mass is 0.78, and α uses ⟨√m⟩² = 0.83. Summed over the polar modes, α is 3.01, and with a mean phonon of 38 meV the length √(ħ/2mω) is 11.0 Å. The polaron is bound by 119 meV, and its mass is 1.6. By direction and band, the masses run from about 0.52 to 1.8 or more, so one mass stands for them only roughly.", "Holes, at the zone-boundary point k = (0.5, 1, 0): the conductivity mass is 1.5, and α uses ⟨√m⟩² = 1.6. Summed over the polar modes, α is 4.21, and with a mean phonon of 38 meV the length √(ħ/2mω) is 7.8 Å. The polaron is bound by 171 meV, and its mass is 4.8. By direction and band, the masses run from about 0.99 to 3.2 or more, so one mass stands for them only roughly."]}, "run_times": {"this_property": ["r²SCAN+rVV10 finite-difference Γ-point phonons with their ground state (32 atoms, 45 k-points): 28 min on 16 vCPUs (AMD EPYC).", "r²SCAN DFPT permittivity and Born charges with their ground state (32 atoms, 45 k-points, 96-point k-mesh for the field's response in a reduced basis): 6.2 min on 16 vCPUs (AMD EPYC).", "r²SCAN+rVV10 single point with band energies (32 atoms, 24 k-points, bands at 56 k-points): 51 s on 16 vCPUs (AMD EPYC).", "Together these used 9.4 vCPU-hours."]}}